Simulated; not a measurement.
{"formula": "Mg4Ir2GeSi", "space_group": "P-6m2", "property": "electron–phonon coupling and superconductivity", "method": {"name": "Harmonic phonons and their coupling to the electrons by linear response in PBEsol, with spin–orbit coupling, and then the isotropic Eliashberg equations, with an assumed μ* of 0.13, the conventional value (arXiv:cond-mat/9604124), which we take at the phonons' root mean square energy", "program": "dft", "known_error": "In our tests on 11 heavy superconductors it gave 0.4 to 3.4 times the measured transition temperatures, and typically 0.8 times."}, "notes": ["The mesh of phonons stands for a supercell 13 Å wide. The electrons' smearing of 0.4 eV, with which the phonons were calculated, can hide a weak charge-density wave. For the sums over the Fermi surface, the phonons and their coupling were interpolated onto a much denser mesh.", "A transition temperature of zero means that none was found down to 0.1 K.", "It's in PBEsol since we don't run r²SCAN's linear response with spin–orbit coupling."], "caution": "Some of these results are doubtful; see the notes after them.", "values": {"electron_phonon_coupling_lambda": 0.26, "lambda_by_the_element_that_moves": {"Mg": 0.08, "Ir": 0.11, "Ge": 0.05, "Si": 0.03}, "three_lowest_branches_share_of_lambda_percent": 32, "most_strongly_coupled_share_of_the_zone_that_gives_half_of_lambda_percent": 41, "superconducting_temperature_K": 0.0, "superconducting_temperature_at_other_mu_star_K": {"0.10": 0, "0.16": 0}, "superconducting_temperature_anisotropic_K": 0.0, "sommerfeld_coefficient_with_phonon_enhancement_mJ_per_K2_per_mol_of_formula_units": 6.2, "states_of_both_spins_at_fermi_level_per_eV_per_atom": 0.26, "plasma_energy_eV": 4.8, "root_mean_square_fermi_speed_1e6_m_per_s": 0.76, "coupling_weighted_logarithmic_mean_phonon_energy_meV": 17, "coupling_weighted_root_mean_square_phonon_energy_meV": 24, "lambda_times_mean_square_phonon_energy_meV2": 150, "phonon_energy_below_which_half_of_lambda_lies_meV": 15, "highest_phonon_energy_meV": 49}, "structure": {"cell": {"a": 4.219, "c": 8.79}, "sites": [["Mg", "2g", 0, 0, 0.3346], ["Mg", "2h", "1/3", "2/3", 0.1685], ["Ir", "1a", 0, 0, 0], ["Ir", "1d", "1/3", "2/3", 0.5], ["Ge", "1e", "2/3", "1/3", 0], ["Si", "1f", "2/3", "1/3", 0.5]], "relaxed_in": "r²SCAN", "starting_structure": "a calculated one from the Open Quantum Materials Database"}, "ground_state": {"method": "r²SCAN", "program": "dft", "energy_above_hull_meV_per_atom": 5, "magnetic_order": "none"}, "notes_on_the_results": {"notes": ["The values aren't for the structure given, but for the one to which it relaxes again in PBEsol without spin–orbit coupling, where its volume is 0.7% smaller.", "With an eighth of the points on the mesh for the Fermi surface, λ comes out 2% lower. The full mesh's density of states is within 3% of the converged one. The phonons' own mesh wasn't refined. At q = (0.5, 0, 0) and q = (0.5, 0, 0.5) in the reciprocal axes of the cell that is given, where a distortion would double the primitive cell, the phonons are merely interpolated, so an instability there could be missed."]}, "run_times": {"this_property": ["PBEsol single point, 2 runs (8 atoms): 5 s (108 k-points) and 13 s (864 k-points) on 4 vCPUs (Intel Xeon).", "PBEsol relaxation (8 atoms, 405 k-points, 6 steps): 14 s on 4 vCPUs (Intel Xeon).", "PBEsol+SOC DFPT electron–phonon coupling with its ground state, Boltzmann resistivity and Eliashberg equations (8 atoms, 486 k-points, 18-point q-mesh, 9,216-point fine k- and q-mesh): 56 min on 60 vCPUs (Intel Xeon).", "Together these used 56 vCPU-hours."]}}